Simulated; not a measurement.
{"formula": "AgGe2AsS6", "space_group": "C2/c", "property": "band gap", "method": {"name": "HSE06, without phonons or spin–orbit coupling, but for the values that name the coupling", "program": "dft", "known_error": "In our tests on 80 compounds of Cu or Ag, HSE06 missed the measured gap by 0.35 eV on average, and was usually too narrow."}, "notes": ["HSE06's band edges were sought on its k-mesh, at points where the ground state's bands lie at or near their edges, and where its own levels pointed to a narrower gap. So a place that symmetry doesn't fix is usually taken from those bands, and is only rough.", "Coordinates of k are in the reciprocal axes of the conventional cell."], "values": {"band_gap_eV": 1.97, "gap_type": "indirect", "valence_top_at": "zone-boundary point k = (1, 0, 0)", "conduction_bottom_at": "Γ", "least_direct_gap_eV": 2.21, "least_direct_gap_at": "near k = (0, 0.88, 0)", "band_gap_with_spin_orbit_eV": 1.97}, "structure": {"cell": {"a": 12.806, "b": 10.756, "c": 6.914, "beta": 109.82}, "sites": [["Ag", "4e", 0, 0.2194, 0.25], ["Ge", "8f", 0.2202, 0.4074, 0.1926], ["As", "4e", 0, 0.7635, 0.25], ["S", "8f", 0.098, 0.0955, 0.6267], ["S", "8f", 0.1441, 0.4513, 0.4417], ["S", "8f", 0.1514, 0.2178, 0.111]], "relaxed_in": "r²SCAN", "starting_structure": "a calculated one from the Alexandria database"}, "ground_state": {"method": "r²SCAN", "program": "dft", "energy_above_hull_meV_per_atom": 88, "band_gap_eV": 1.3, "magnetic_order": "none"}, "notes_on_the_results": {"notes": ["Spin–orbit coupling doesn't change the gap in r²SCAN on this structure, and so is taken not to change HSE06's."]}, "run_times": {"this_property": ["HSE06 single point with band energies (20 atoms, 36 k-points, bands at 7 k-points): 27 s on 32 vCPUs (AMD EPYC).", "r²SCAN+SOC single point with band energies (20 atoms, 30 k-points, with a search for the band edges over many further k-points): 31 s on 16 vCPUs (AMD EPYC).", "Together these used 23 vCPU-minutes.", "Of these, the runs added for a study of the band edges with spin–orbit coupling (methods run: r²SCAN+SOC) used 8.3 vCPU-minutes.", "A calculation may also rest on runs that weren't added for it."]}}